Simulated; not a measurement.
{"formula": "Ti6Mn5Co", "space_group": "Immm", "property": "Bader charges", "method": {"name": "r²SCAN, with Bader's analysis of the density", "program": "our DFT code", "known_error": "In our tests on over 100 crystals, our DFT code's and VASP's mean charges of an element differed by 0.01 e in the median, and by about 0.3 e at most, in perchlorates, where our DFT code's match a calculation with all the electrons."}, "notes": ["Sites are numbered by element in the order of the structure's list, and are given only where an element's atoms differ by 0.05 e or more.", "A Bader charge is not an oxidation state: in a salt it's usually smaller, and in an alloy it also counts how the atoms share the space.", "Our own script averages the atoms' charges, and gives any maximum of the density on a bond between two like atoms of a non-metal or metalloid to those atoms.", "Electrons between the atoms, as in an electride, count as an atom's unless the density has a maximum there.", "The remaining notes are on the crystal's structure and ground state.", "r²SCAN puts the magnetic metals Cr, Fe and Co too low in energy beside many of their compounds, so one that has been made can seem unstable, most of all where that element is among its competing phases.", "r²SCAN can give a metal moments that are too large, or that the real one lacks, and can choose the wrong order."], "structure": {"cell": {"a": 4.238, "b": 6.037, "c": 12.64}, "sites": [["Ti", "4g", 0, 0.2545, 0], ["Ti", "8l", 0, 0.2477, 0.3322], ["Mn", "2b", 0, 0.5, 0.5], ["Mn", "4i", 0, 0, 0.1632], ["Mn", "4j", 0.5, 0, 0.3315], ["Co", "2c", 0.5, 0.5, 0]], "relaxed_in": "r²SCAN", "starting_structure": "a calculated one from the Alexandria database"}, "values": {"mean_charges_e": {"Ti": 1.15, "Mn": -1.09, "Co": -1.46}, "charges_of_unlike_sites_e": {"Mn1": -0.99, "Mn2": -1.11, "Mn3": -1.12}, "mean_basin_volumes_Å3": {"Ti": 10.2, "Mn": 16.6, "Co": 17.3}}, "ground_state": {"method": "r²SCAN", "program": "our DFT code", "energy_above_hull_meV_per_atom": 13, "magnetic_order": "ferrimagnetic"}, "run_times": {"this_property": ["Our DFT code, r²SCAN single point with Bader charges (12 atoms, 540 k-points, spin-polarised): 63 s on 16 vCPUs (AMD EPYC)."]}}